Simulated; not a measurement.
{"formula": "Ag2GeF8", "space_group": "C2/m", "property": "relaxed structure and formation energy", "method": {"name": "r²SCAN+rVV10", "program": "dft", "known_error": "On layered crystals in our tests, it missed measured formation enthalpies by 0.08 eV per atom and volumes by 1.9% on average; but in 131 F-rich crystals, r²SCAN+rVV10, mostly without a U, made every volume smaller than the measured one, by 6% on average. Its competing phases and elements may have used any of our builds. Put on one zero, their energies agreed within 0.13 meV per atom in nine of ten, but about one magnetic run in fifty ended in another state."}, "notes": ["A learned potential took the relaxation's first steps, and DFT finished it. No distortion of lower symmetry was looked for, except any that an order of spins or orbitals brings, so the crystal may be unstable against one.", "The hull is built from a list of measured and predicted phases of these elements, in the same method. Most of those were relaxed by a learned potential and then loosely by DFT, which in a few left the potential's cell as it was.", "In our tests the cohesive energies of 22 transition metals missed by 0.4 eV per atom on average, and a compound carries its elements' errors in proportion.", "A label such as F1 counts that element's sites, in the structure's order.", "The formation energy is relative to fcc Ag, diamond Ge and F₂ molecules.", "Our list of phases has no other structure of this formula, so none was compared.", "Its gap is called direct or indirect in the zone of the magnetic cell, which is twice as large as the crystal's primitive cell and folds its bands.", "Without a U, the gap in r²SCAN+rVV10 of a compound with moments on an open d shell can be several times too narrow.", "r²SCAN+rVV10 can choose the wrong magnetic order, or give one to a crystal that really has none."], "caution": "Some of these results are doubtful; see the notes after them.", "values": {"formation_energy_eV_per_atom": -1.911, "energy_above_hull_meV_per_atom": 39, "cohesive_energy_eV_per_atom": 3.5, "band_gap_eV": 0.71, "gap_is_direct": false, "least_direct_gap_eV": 0.91, "density_g_per_cm3": 5.18, "volume_Å3_per_atom": 12.83, "magnetic_order": "antiferromagnetic", "kind_of_order_is_decided_in_this_method": true, "net_moment_μB_per_formula_unit": 0.0, "dimensions_of_bonding": 3, "is_polar": false, "nearest_neighbours_Å": {"Ge–F": 1.79, "Ag–F": 2.03}, "neighbours": {"Ag": "6 F at 2.03 to 2.36 Å [AgF₆ octahedron, uneven bonds, angles 74 to 108°]", "Ge": "6 F (4 at 1.79 and 2 at 1.82 Å) [GeF₆ octahedron]", "F1": "1 Ge at 1.82 Å and 1 Ag at 2.08 Å (Ge–F–Ag 131°)", "F2": "3 Ag (1 at 2.03, 1 at 2.33 and 1 at 2.36 Å)", "F3": "1 Ge at 1.79 Å and 1 Ag at 2.31 Å (Ge–F–Ag 143°)"}, "shortest_distances_of_other_pairs_Å": {"Ag–Ag": 3.3, "Ag–Ge": 3.55}, "lowest_mixture_of_other_formulas": [{"formula": "AgGeF6", "space_group": "P-1", "share_of_atoms": 0.727, "formation_energy_eV_per_atom": -2.178, "structure_is_by_analogy": true}, {"formula": "AgF2", "space_group": "Pbca", "share_of_atoms": 0.273, "formation_energy_eV_per_atom": -1.343, "structure_is_from": "the Materials Project"}], "energy_above_that_mixture_meV_per_atom": 39}, "structure": {"cell": {"a": 8.814, "b": 7.048, "c": 4.594, "beta": 98.37}, "sites": [["Ag", "4i", 0.3567, 0, 0.7258], ["Ge", "2a", 0, 0, 0], ["F", "4i", 0.1196, 0, 0.708], ["F", "4i", 0.4113, 0, 0.2449], ["F", "8j", 0.1223, 0.1776, 0.1894]], "relaxed_in": "r²SCAN+rVV10", "before_relaxation": {"source": "a calculated one from the Alexandria database", "space_group": "C2/m", "cell": {"a": 9.803, "b": 7.917, "c": 5.163, "beta": 120.22}, "sites": [["Ag", "4i", 0.3052, 0, 0.7283], ["Ge", "2a", 0, 0, 0], ["F", "4i", 0.1061, 0, 0.7871], ["F", "4i", 0.466, 0, 0.1987], ["F", "8j", 0.1358, 0.1578, 0.2577]]}}, "notes_on_the_results": {"notes": ["The crystal's relaxation moved far from the starting structure.", "Through its 6 F, Ag shares edges with 2 Ag, and corners with 2 Ag (Ag–F–Ag 157°) and 3 Ge. Through its 6 F, Ge shares corners with 6 Ag.", "The crystal's strongest bonds, judged by their lengths, formed layers before its relaxation, and now form a three-dimensional network. A bond that joins them, Ag–F, has shortened from 2.76 to 2.31 Å."]}, "run_times": {"relaxation_and_ground_state": ["The learned potential PET-MAD, first guess at the structure, which DFT may not use (11 atoms): 15 s on 4 vCPUs (AMD EPYC).", "r²SCAN+rVV10 single point, 2 runs (11 atoms): 10 s (147 k-points, light settings) and 14 s (75 k-points, spin-polarised) on 4 vCPUs (AMD EPYC).", "r²SCAN+rVV10 single point, 24 runs (spin-polarised): from 7 s (11 atoms, 144 k-points, light settings) to 15 s (11 atoms, 180 k-points, light settings) on 16 vCPUs (AMD EPYC), summing to 4.2 min.", "r²SCAN+rVV10 relaxation, 3 runs (spin-polarised): from 11 s (11 atoms, 147 k-points, 2 steps) to 23 s (11 atoms, 126 k-points, 14 steps) on 16 vCPUs (AMD EPYC), summing to 55 s.", "r²SCAN+rVV10 single point with band energies, 2 runs (22 atoms, 144 k-points, spin-polarised): 21 s (bands at 47 k-points) and 30 s (bands at 140 k-points) on 16 vCPUs (AMD EPYC).", "Together these used 99 vCPU-minutes."]}}